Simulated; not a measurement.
{"formula": "MgPt2In", "space_group": "Pmm2", "property": "electric field gradients and quadrupole couplings", "method": {"name": "r²SCAN", "program": "dft", "known_error": "These runs use's own PAW data, which differ from the ground state's."}, "notes": ["The gradients are for atoms at rest. Vzz is the tensor's principal value of largest size. A coupling is the size of eQVzz/h, for the isotope's tabulated quadrupole moment Q (Stone, IAEA, INDC(NDS)-0833, 2021). A site's number counts its element's sites in the structure's order.", "Spin–orbit coupling is left out, which can move the gradients at and beside Pt and In. In our tests it moved some heavy elements' by next to nothing, and Bi's in Bi₂Se₃ by over half."], "caution": "Some of these results are doubtful; see the notes after them.", "structure": {"cell": {"a": 2.967, "b": 4.717, "c": 4.769}, "sites": [["Mg", "1a", 0, 0, 0], ["Pt", "1c", 0.5, 0, 0.4904], ["Pt", "1d", 0.5, 0.5, 0.0525], ["In", "1b", 0, 0.5, 0.5528]], "relaxed_in": "r²SCAN", "starting_structure": "a calculated one from the Alexandria database"}, "values": {"sites": {"Mg": {"Vzz_1e21_V_per_m2": -0.16, "asymmetry": 0.53, "isotope": "25Mg", "quadrupole_coupling_size_MHz": 0.752, "highest_NQR_line_MHz": 0.215}, "Pt1": {"Vzz_1e21_V_per_m2": -10.1, "asymmetry": 0.83, "Vzz_axis": "along a (towards a neighbouring Pt)"}, "Pt2": {"Vzz_1e21_V_per_m2": -9.38, "asymmetry": 0.43, "Vzz_axis": "along a (towards a neighbouring Pt)"}, "In": {"Vzz_1e21_V_per_m2": 5.6, "asymmetry": 0.02, "isotope": "115In", "quadrupole_coupling_size_MHz": 105, "highest_NQR_line_MHz": 17.4}}}, "ground_state": {"method": "r²SCAN", "program": "dft", "energy_above_hull_meV_per_atom": 53, "magnetic_order": "none"}, "notes_on_the_results": {"notes": ["By Löwdin's projections in the DFT code, Pt1's d orbitals hold 9.27 electrons, and dxy + dx²−y² − (dxz + dyz)/2 − dz² is +0.10, with z along the axis of Vzz; Pt2's d orbitals hold 9.27 electrons, and dxy + dx²−y² − (dxz + dyz)/2 − dz² is +0.10, with z along the axis of Vzz. These counts move charge from anions to cations, so they compare only between sites with like neighbours, and to about 0.03 electron. A positive imbalance makes Vzz more positive, but uneven p orbitals, which aren't counted, often outweigh it.", "The gradient at Pt1 and Pt2 is what is left of large parts that cancel.", "At Mg and In, a coarser mesh of k-points may change the gradient by up to a quarter, or by 0.04 × 10²¹ V/m² where it is small.", "We haven't compared a gradient at Pt1 and Pt2 with measurement, so the known error doesn't cover it.", "Where the asymmetry is near 1, Vzz's sign and axis say little.", "The remaining notes are on the crystal's structure and ground state.", "Another structure of this formula, one from Alexandria in space group P4/mmm, lies 34 meV per atom below the crystal."]}, "run_times": {"this_property": ["r²SCAN single point with electric field gradients (4 atoms, 14,688 k-points): 3.1 min on 4 vCPUs (Intel Xeon).", "r²SCAN single point with electric field gradients on a coarser k-mesh as a check (4 atoms, 5,760 k-points): 1.8 min on 4 vCPUs (Intel Xeon).", "r²SCAN single point (4 atoms, 3,168 k-points): 91 s on 4 vCPUs (Intel Xeon).", "Together these used 26 vCPU-minutes."]}}